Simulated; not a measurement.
{"material": "amorphous Al₀.₅Si₀.₅O₁.₂₇N₀.₃₂ on monolayer MoSe₂", "family": "amorphous insulators on monolayer channels", "design": {"channel": "MoSe2", "host": "Si", "guest": "Al", "share": 0.5, "nitrogen": 0.2}, "what": "one cell of amorphous Al₀.₅Si₀.₅O₁.₂₇N₀.₃₂", "formula": "Al24N16O60Si24", "method": "Quenched from the melt with the learned potential PET-MAD, which also gave the vibrations, and relaxed with its cell in r²SCAN (our DFT code). The gap with vibrations is from one snapshot, so its difference from the gap at rest is noisy. A gap is at Γ. It passes over one filled level for every 20 anions, and up to as many empty ones that are spread over fewer than ten atoms. The optical permittivity is from r²SCAN in VASP.", "check_against_measurements": {"summary": "This method failed its check, against 20 barriers for holes by photoemission on MoS₂ and WS₂ of one or more layers. A change of insulator was 1.31 eV off (root mean square), where 0.5 was allowed and predicting no change gives 1.28. The values were 1.0 eV off, and the worst, one each of TiO₂ and ZnO, 2.5 eV. Three changes of channel on silica were 0.95 eV off, against 0.57. Six conduction edges by internal photoemission were from 0.4 eV too low to 1.4 eV too high. These figures are from before hydrogen was tethered to the anions in the melt. The channel's gap, which the barrier for electrons subtracts, is unchecked, as are the density, the permittivity and the bonds.", "properties": {}}, "caveats": ["By our own rule, a cell is partly crystallised if its cations' strongest Bragg peak is over half a perfect crystal's. Glassy ones have 0.15 to 0.4 of it, and some lie between.", "The hybrid's gaps of these glasses can miss those of real films by about 2 eV either way. Silica's is 9.9 eV against a measured 8.9 (Afanas'ev and Stesmans, 2000)."], "quench_ps": 13.8, "partly_crystallised": false, "density_g_cm3": 2.501, "optical_permittivity_zz": 2.58, "gap_ev": {"r2scan": 4.081, "hse06": 4.995, "dielectric_dependent_pbe0": 6.988, "dielectric_dependent_pbe0_with_vibrations": 6.861}, "cations": {"Al": {"anions_around": 4.208, "median_bond_angstrom": 1.812}, "Si": {"anions_around": 3.958, "median_bond_angstrom": 1.664}}, "largest_force_left_ev_angstrom": 0.022, "structure_from_learned_potential": {"lattice_angstrom": [[11.878, 0.0, 0.0], [0.0, 11.878, 0.0], [0.0, 0.0, 11.878]], "sites_fractional": [["O", 0.6089, 0.4941, 0.963], ["O", 0.4078, 0.0659, 0.1507], ["Si", 0.6461, 0.9307, 0.3351], ["N", 0.8202, 0.6344, 0.0151], ["Si", 0.1115, 0.4169, 0.8883], ["O", 0.8196, 0.4034, 0.9558], ["O", 0.8687, 0.7652, 0.8371], ["Al", 0.2924, 0.3365, 0.5507], ["Al", 0.6475, 0.6345, 0.0362], ["O", 0.152, 0.3769, 0.5086], ["O", 0.9142, 0.9933, 0.4288], ["O", 0.5018, 0.8842, 0.6115], ["Si", 0.6753, 0.5888, 0.5545], ["Al", 0.8035, 0.7202, 0.3773], ["O", 0.1657, 0.4537, 0.129], ["Al", 0.9716, 0.9622, 0.9276], ["O", 0.9119, 0.4972, 0.1316], ["Si", 0.8989, 0.5179, 0.9879], ["O", 0.3288, 0.8608, 0.2428], ["Al", 0.6653, 0.3681, 0.9064], ["O", 0.8372, 0.1719, 0.924], ["O", 0.4213, 0.4957, 0.8363], ["O", 0.6888, 0.6213, 0.4168], ["Si", 0.1894, 0.0839, 0.0007], ["O", 0.6673, 0.3615, 0.7651], ["O", 0.1022, 0.105, 0.4373], ["Al", 0.0909, 0.2352, 0.5213], ["O", 0.4682, 0.0691, 0.8814], ["N", 0.6637, 0.9432, 0.1953], ["N", 0.4554, 0.8851, 0.0499], ["O", 0.3398, 0.7742, 0.4508], ["Al", 0.3029, 0.4197, 0.8062], ["Si", 0.324, 0.1731, 0.199], ["O", 0.5512, 0.2527, 0.3658], ["O", 0.9435, 0.2235, 0.4609], ["O", 0.0177, 0.3078, 0.8674], ["Al", 0.9102, 0.2836, 0.9713], ["Si", 0.07, 0.7081, 0.4237], ["O", 0.4757, 0.6875, 0.299], ["N", 0.0365, 0.3784, 0.3181], ["Al", 0.5262, 0.8023, 0.9452], ["O", 0.3171, 0.3143, 0.6995], ["Si", 0.5859, 0.8008, 0.6783], ["O", 0.3464, 0.0679, 0.7004], ["N", 0.6505, 0.0312, 0.0044], ["O", 0.22, 0.8394, 0.6553], ["Si", 0.0756, 0.4683, 0.4231], ["O", 0.7967, 0.6027, 0.6122], ["Si", 0.1908, 0.8421, 0.7932], ["O", 0.8436, 0.2023, 0.7064], ["Al", 0.903, 0.3586, 0.3915], ["O", 0.6601, 0.0554, 0.3979], ["Al", 0.9652, 0.2877, 0.727], ["Si", 0.9718, 0.1043, 0.3863], ["O", 0.3105, 0.899, 0.8408], ["O", 0.0882, 0.9161, 0.848], ["O", 0.7309, 0.8424, 0.3909], ["N", 0.6775, 0.7939, 0.0003], ["O", 0.9982, 0.6052, 0.6777], ["Si", 0.9119, 0.527, 0.6128], ["Al", 0.0877, 0.6017, 0.7923], ["O", 0.0834, 0.2184, 0.671], ["N", 0.9458, 0.4751, 0.4868], ["O", 0.304, 0.9719, 0.5067], ["O", 0.0466, 0.0754, 0.01], ["Al", 0.5845, 0.5925, 0.2991], ["Si", 0.4711, 0.5281, 0.9567], ["O", 0.3772, 0.3664, 0.4408], ["N", 0.6777, 0.5911, 0.1799], ["N", 0.1361, 0.5929, 0.4035], ["Si", 0.346, 0.925, 0.1224], ["Si", 0.4158, 0.8018, 0.3377], ["O", 0.4007, 0.4782, 0.0572], ["Al", 0.846, 0.8615, 0.7275], ["Al", 0.9748, 0.8829, 0.5019], ["Al", 0.2897, 0.3917, 0.0931], ["N", 0.1653, 0.4704, 0.769], ["O", 0.3067, 0.1269, 0.3233], ["O", 0.6683, 0.104, 0.79], ["O", 0.492, 0.1194, 0.5332], ["O", 0.5121, 0.8985, 0.3598], ["O", 0.5017, 0.6592, 0.9888], ["O", 0.9353, 0.7401, 0.4482], ["Al", 0.0379, 0.415, 0.1756], ["Si", 0.7273, 0.9252, 0.0658], ["O", 0.2471, 0.1924, 0.5497], ["Al", 0.429, 0.0036, 0.5915], ["Si", 0.3474, 0.0303, 0.8347], ["O", 0.8703, 0.996, 0.8105], ["N", 0.8663, 0.894, 0.0256], ["O", 0.8795, 0.4019, 0.6767], ["Si", 0.5969, 0.1561, 0.4603], ["O", 0.2339, 0.3661, 0.9408], ["N", 0.2059, 0.1749, 0.1149], ["N", 0.1194, 0.8362, 0.4542], ["O", 0.659, 0.4503, 0.5468], ["N", 0.0221, 0.5243, 0.9253], ["O", 0.1706, 0.7144, 0.8273], ["O", 0.5957, 0.2465, 0.9511], ["O", 0.5881, 0.6735, 0.6132], ["Al", 0.2374, 0.1818, 0.7168], ["Al", 0.6521, 0.3692, 0.4159], ["Al", 0.2479, 0.089, 0.443], ["O", 0.8746, 0.6785, 0.2561], ["Si", 0.4466, 0.3451, 0.3266], ["N", 0.3756, 0.3066, 0.2079], ["O", 0.7118, 0.8501, 0.6766], ["O", 0.5423, 0.4501, 0.3311], ["O", 0.9755, 0.1199, 0.254], ["N", 0.2392, 0.1188, 0.8715], ["O", 0.2331, 0.9624, 0.055], ["O", 0.9856, 0.2906, 0.0959], ["Al", 0.7349, 0.3277, 0.6468], ["Al", 0.0512, 0.1648, 0.1408], ["O", 0.6815, 0.2462, 0.5258], ["O", 0.9554, 0.8792, 0.6399], ["Al", 0.5429, 0.9986, 0.1107], ["Si", 0.8165, 0.7725, 0.9605], ["Si", 0.8164, 0.6016, 0.1648], ["Si", 0.8023, 0.1148, 0.8054], ["Si", 0.2449, 0.8442, 0.5211], ["Si", 0.5957, 0.1171, 0.9082], ["O", 0.7713, 0.3645, 0.3385], ["O", 0.5356, 0.7891, 0.8025]]}, "structure_after_r2scan": {"lattice_angstrom": [[11.714, 0.028, -0.198], [0.028, 11.87, -0.151], [-0.198, -0.151, 11.97]], "sites_fractional": [["O", 0.6124, 0.5002, 0.9634], ["O", 0.4074, 0.0655, 0.1546], ["Si", 0.6464, 0.9291, 0.3325], ["N", 0.8245, 0.6399, 0.0186], ["Si", 0.1127, 0.4175, 0.8909], ["O", 0.8228, 0.4086, 0.9543], ["O", 0.8701, 0.7669, 0.8389], ["Al", 0.2963, 0.3352, 0.5541], ["Al", 0.6491, 0.6415, 0.0376], ["O", 0.1524, 0.375, 0.5132], ["O", 0.9117, 0.9911, 0.4197], ["O", 0.4954, 0.8812, 0.6157], ["Si", 0.6723, 0.5872, 0.5521], ["Al", 0.8013, 0.7158, 0.3784], ["O", 0.168, 0.4549, 0.1327], ["Al", 0.9724, 0.9584, 0.9251], ["O", 0.9178, 0.5011, 0.1317], ["Si", 0.9035, 0.5227, 0.9894], ["O", 0.326, 0.8592, 0.2346], ["Al", 0.6672, 0.3738, 0.9041], ["O", 0.8344, 0.1752, 0.9242], ["O", 0.4193, 0.4985, 0.8413], ["O", 0.6877, 0.6181, 0.4166], ["Si", 0.1876, 0.0845, 0.9964], ["O", 0.6673, 0.3654, 0.7638], ["O", 0.1024, 0.1005, 0.4361], ["Al", 0.0918, 0.2328, 0.5208], ["O", 0.468, 0.0743, 0.8873], ["N", 0.6664, 0.9437, 0.1954], ["N", 0.4554, 0.8889, 0.0464], ["O", 0.3381, 0.7761, 0.4428], ["Al", 0.3031, 0.4172, 0.8091], ["Si", 0.3215, 0.1737, 0.1999], ["O", 0.5475, 0.2508, 0.3692], ["O", 0.9434, 0.2214, 0.4551], ["O", 0.0185, 0.3078, 0.8688], ["Al", 0.9116, 0.2864, 0.97], ["Si", 0.0667, 0.7044, 0.4316], ["O", 0.4723, 0.6841, 0.2938], ["N", 0.0374, 0.3782, 0.3199], ["Al", 0.5226, 0.8021, 0.9429], ["O", 0.3212, 0.3127, 0.7024], ["Si", 0.5803, 0.795, 0.6794], ["O", 0.3478, 0.0694, 0.7025], ["N", 0.6529, 0.039, 0.0113], ["O", 0.2227, 0.8374, 0.6512], ["Si", 0.076, 0.4669, 0.4287], ["O", 0.7943, 0.6009, 0.6152], ["Si", 0.1932, 0.8402, 0.7883], ["O", 0.8429, 0.2007, 0.709], ["Al", 0.9025, 0.356, 0.3879], ["O", 0.6594, 0.054, 0.398], ["Al", 0.967, 0.2864, 0.7267], ["Si", 0.9711, 0.101, 0.3802], ["O", 0.3138, 0.9004, 0.838], ["O", 0.088, 0.9109, 0.8441], ["O", 0.7302, 0.8397, 0.3905], ["N", 0.6778, 0.7976, 0.9982], ["O", 0.9992, 0.6054, 0.6781], ["Si", 0.9113, 0.5251, 0.6125], ["Al", 0.0909, 0.5996, 0.7929], ["O", 0.0846, 0.2167, 0.6693], ["N", 0.9435, 0.4733, 0.4869], ["O", 0.3033, 0.9725, 0.5069], ["O", 0.0433, 0.0761, 0.0035], ["Al", 0.5836, 0.5893, 0.2944], ["Si", 0.4721, 0.5307, 0.9619], ["O", 0.3779, 0.3676, 0.4447], ["N", 0.681, 0.596, 0.1803], ["N", 0.1384, 0.591, 0.4149], ["Si", 0.3454, 0.9255, 0.1185], ["Si", 0.413, 0.8003, 0.3313], ["O", 0.409, 0.4783, 0.0626], ["Al", 0.8455, 0.8597, 0.7273], ["Al", 0.9688, 0.8841, 0.5001], ["Al", 0.2941, 0.3961, 0.0955], ["N", 0.1621, 0.4641, 0.7712], ["O", 0.3042, 0.1317, 0.3234], ["O", 0.6646, 0.1024, 0.7928], ["O", 0.4934, 0.1172, 0.5347], ["O", 0.5113, 0.8967, 0.3548], ["O", 0.4983, 0.663, 0.9938], ["O", 0.9314, 0.7348, 0.4583], ["Al", 0.0416, 0.4141, 0.1794], ["Si", 0.7307, 0.9298, 0.0675], ["O", 0.2496, 0.1919, 0.549], ["Al", 0.4298, 0.0049, 0.5947], ["Si", 0.3472, 0.0325, 0.8352], ["O", 0.8682, 0.9952, 0.8114], ["N", 0.8697, 0.8971, 0.0258], ["O", 0.8803, 0.4001, 0.6743], ["Si", 0.5964, 0.1544, 0.4618], ["O", 0.2378, 0.3682, 0.9446], ["N", 0.2033, 0.1732, 0.1131], ["N", 0.1147, 0.8357, 0.453], ["O", 0.6565, 0.4486, 0.5446], ["N", 0.0257, 0.5283, 0.9264], ["O", 0.1797, 0.712, 0.8214], ["O", 0.5988, 0.254, 0.9492], ["O", 0.5809, 0.6696, 0.6088], ["Al", 0.238, 0.1822, 0.7165], ["Al", 0.6521, 0.366, 0.4147], ["Al", 0.2502, 0.0889, 0.4404], ["O", 0.8814, 0.6795, 0.2617], ["Si", 0.4432, 0.3457, 0.3298], ["N", 0.3737, 0.3072, 0.2089], ["O", 0.7076, 0.8438, 0.6796], ["O", 0.5407, 0.4491, 0.3307], ["O", 0.9757, 0.1162, 0.249], ["N", 0.2367, 0.1195, 0.8697], ["O", 0.2306, 0.9621, 0.0488], ["O", 0.9854, 0.2913, 0.0969], ["Al", 0.7338, 0.3307, 0.6467], ["Al", 0.0484, 0.1624, 0.1377], ["O", 0.6848, 0.245, 0.5262], ["O", 0.9478, 0.8858, 0.6364], ["Al", 0.5438, 0.0019, 0.1105], ["Si", 0.8177, 0.7754, 0.9606], ["Si", 0.8215, 0.6051, 0.1658], ["Si", 0.801, 0.1154, 0.8055], ["Si", 0.2451, 0.8447, 0.5178], ["Si", 0.5982, 0.1219, 0.9122], ["O", 0.7677, 0.3594, 0.3348], ["O", 0.5325, 0.7791, 0.8017]]}, "run_times": ["r²SCAN and HSE06 on the channel in our DFT code, 2 runs (3 to 12 atoms): 10 to 58 s each on 16 vCPUs (AMD EPYC).", "melt, quench and vibrations of the glass with PET-MAD, 6 runs (124 atoms): 2,225 to 3,241 s each on 4 vCPUs (AMD EPYC).", "r²SCAN relaxation of the glass in our DFT code, 6 runs (124 atoms): 115 to 308 s each on 16 vCPUs (AMD EPYC, Intel Xeon).", "levels of the glass in our DFT code, once with HSE06 and twice with dielectric-dependent PBE0, 6 runs (124 atoms): 202 to 381 s each on 16 vCPUs (AMD EPYC, Intel Xeon).", "melt and quench of the film with PET-MAD, 16 runs (157 atoms): 2,456 to 3,215 s each on 4 vCPUs (AMD EPYC).", "relaxation of the sheet on the film with PET-MAD and D3, 16 runs (193 atoms): 375 to 791 s each on 4 vCPUs (AMD EPYC).", "r²SCAN+rVV10 relaxation of the stack in our DFT code, 16 runs (193 atoms): 83 to 189 s each on 16 vCPUs (AMD EPYC, Intel Xeon)."]}